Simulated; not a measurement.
{"formula": "Sm2Pd2Pb", "space_group": "P4/mbm", "property": "phonon-limited electrical resistivity", "method": {"name": "Harmonic phonons and their coupling to the electrons by linear response in r²SCAN, without spin–orbit coupling, and then the Boltzmann equation, whose result our own script scales to the converged plasma energy", "program": "our DFT code", "known_error": "In our tests it gave 0.35 to 1.6 times the measured resistivities of 37 compounds, and typically 0.85 times, but no crystal in those tests has 4f moments."}, "notes": ["The mesh of phonons stands for a supercell 11 Å wide. The electrons' smearing of 0.4 eV, with which the phonons were calculated, can hide a weak charge-density wave. For the sums over the Fermi surface, the phonons and their coupling were interpolated onto a much denser mesh.", "The resistivity that is given without an axis is the inverse of the conductivity's mean over directions, the mean free path is a mean too, and the plasma energy a root mean square.", "The mean free path isn't scaled to the converged plasma energy, and its convergence with the mesh for the Fermi surface wasn't checked. With an eighth of the points on the mesh for the Fermi surface, the resistivity comes out within 1%, and the wire's differs by under 1%. The full mesh's density of states is within 3% of the converged one. The phonons' own mesh wasn't refined. At q = (0, 0, 0.5), q = (0.5, 0, 0), q = (0.5, 0, 0.5) and q = (0.5, 0.5, 0.5) in the reciprocal axes of the cell that is given, where a distortion would double the primitive cell, the phonons are merely interpolated, so an instability there could be missed.", "In our tests on 20 superconductors, λ in r²SCAN was typically 1.5 times the value inferred from experiment.", "The remaining notes are on the crystal's structure and ground state.", "Sm is calculated as trivalent, with its 4f electrons held in the core, so their moment and levels are left out. Its PAW file is pslibrary's, regenerated with an added f projector that was set by agreement with VASP.", "The ground state's values with spin–orbit coupling are our DFT code's without it, plus the changes that VASP finds in r²SCAN, since our DFT code can't add it with our PAW files that hold 4f electrons in the core."], "caution": "Some of these results are doubtful; see the notes after them.", "structure": {"cell": {"a": 7.877, "c": 3.762}, "sites": [["Sm", "4g", 0.1762, 0.6762, 0], ["Pd", "4h", 0.3761, 0.8761, 0.5], ["Pb", "2b", 0, 0, 0.5]], "relaxed_in": "r²SCAN", "starting_structure": "a measured one from the Crystallography Open Database"}, "values": {"resistivity_300K_microohm_cm": 33, "resistivity_by_axis_300K_microohm_cm": {"a": 40, "c": 24}, "resistivity_rise_300K_percent_per_K": 0.34, "resistivity_77K_microohm_cm": 7.1, "resistivity_of_8nm_wire_along_best_of_three_axes_300K_microohm_cm": 30, "current_weighted_mean_free_path_300K_nm": 5.6, "drude_lifetime_300K_fs": 9.3, "electronic_thermal_conductivity_by_wiedemann_franz_300K_W_per_m_K": 22, "plasma_energy_eV": 4.0, "plasma_energy_by_axis_eV": {"a": 3.5, "c": 5.0}, "root_mean_square_fermi_speed_1e6_m_per_s": 0.54, "states_of_both_spins_at_fermi_level_per_eV_per_atom": 0.49, "electron_phonon_coupling_lambda": 0.41, "transport_electron_phonon_coupling": 0.45, "phonon_energy_below_which_half_of_the_transport_coupling_lies_meV": 8.8, "phonon_energy_below_which_half_of_the_resistivity_at_77K_lies_meV": 8.5}, "ground_state": {"method": "r²SCAN", "program": "our DFT code", "energy_above_hull_meV_per_atom": 0, "magnetic_order_without_4f_moments": "none"}, "repeats": [{"of": "the Boltzmann equation for a metal", "report": ["It gave no result. It stopped with an error."]}], "notes_on_the_results": {"notes": ["The density of states is averaged over much less than 0.1 eV, and a mean over that range differs from it.", "In μΩ cm, the resistivity is 1207 times the transport coupling, λ_tr, over the square of the plasma energy in eV, times 0.99 for how fully 300 K excites the phonons, and times 0.98 for the rest: the current favours the states that scatter least, and the bands change within kT of the Fermi level. The rise with temperature and the value at 77 K are by Ziman's formula, which at 77 K lay 10 to 80% above the full Boltzmann equation in our tests.", "The wire is a square one along c, the best of three directions at right angles, whose walls scatter every electron diffusely. Wires in other directions may differ: in our two tests on cubic metals, they gave up to 7% more in NiAl, and about twice as much in ReO₃.", "Spin fluctuations are left out, and if they are strong here they would add to the resistivity. The 4f moments of Sm, which would scatter the carriers too, are left out. Spin–orbit coupling is left out, which may matter with Pb."]}, "run_times": {"this_property": ["Our DFT code, r²SCAN single point, 2 runs (10 atoms): 9 s (54 k-points) and 21 s (400 k-points) on 4 vCPUs (Intel Xeon).", "Our DFT code, r²SCAN relaxation (10 atoms, 160 k-points, 2 steps): 16 s on 4 vCPUs (Intel Xeon).", "Our DFT code, r²SCAN DFPT electron–phonon coupling with its ground state, Boltzmann resistivity and Eliashberg equations (10 atoms, 162 k-points, 6-point q-mesh, 3,072-point fine k- and q-mesh): 51 min on 60 vCPUs (Intel Xeon).", "Together these used 51 vCPU-hours."]}}